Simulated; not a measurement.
{"formula": "Ti2S3", "space_group": "C2/m", "property": "electric field gradients and quadrupole couplings", "method": {"name": "r²SCAN", "program": "dft", "known_error": "In our tests on 74 crystals, none a known magnet or with a U, 83 quadrupole couplings lay typically 10% from the measured ones, but small ones can be far off, and in four salts with nearly degenerate d orbitals Fe's Mössbauer splittings were mostly 1.6 to 3 times too large."}, "notes": ["The gradients are for atoms at rest. Vzz is the tensor's principal value of largest size. A coupling is the size of eQVzz/h, for the isotope's tabulated quadrupole moment Q (Stone, IAEA, INDC(NDS)-0833, 2021). A site's number counts its element's sites in the structure's order.", "The gradients are those of the magnetic state, whose order, uneven filling of the orbitals or slight distortion can give a site a gradient or an asymmetry that the structure's symmetry forbids. Where it makes a site's atoms differ, the largest is given. An NQR line leaves out the hyperfine field of that order, which would split it.", "The remaining notes are on the crystal's structure and ground state.", "The crystal lies 22 meV per atom above another structure of this formula, one built by analogy with a form of Hf₂Se₃, in space group Cc."], "caution": "Some of these results are doubtful; see the notes after them.", "structure": {"cell": {"a": 5.955, "b": 10.313, "c": 6.026, "beta": 109.14}, "sites": [["Ti", "2a", 0, 0, 0], ["Ti", "2d", 0, 0.5, 0.5], ["Ti", "4g", 0, 0.3257, 0], ["S", "4i", 0.2526, 0, 0.7553], ["S", "8j", 0.2498, 0.333, 0.7437]], "relaxed_in": "r²SCAN", "starting_structure": "a calculated one from the Materials Project"}, "values": {"sites": {"Ti1": {"Vzz_1e21_V_per_m2": 3.17, "asymmetry": 0.06, "Vzz_axis": "at 17° to its shortest bond (to S)", "isotope": "49Ti", "quadrupole_coupling_size_MHz": 18.9, "highest_NQR_line_MHz": 4.05}, "Ti2": {"Vzz_1e21_V_per_m2": 2.02, "asymmetry": 0.58, "Vzz_axis": "at 63° to its shortest bond (to S)", "isotope": "49Ti", "quadrupole_coupling_size_MHz": 12.1, "highest_NQR_line_MHz": 2.49}, "Ti3": {"Vzz_1e21_V_per_m2": -1.45, "asymmetry": 0.78, "Vzz_axis": "along c", "isotope": "49Ti", "quadrupole_coupling_size_MHz": 8.64, "highest_NQR_line_MHz": 1.73}, "S1": {"Vzz_1e21_V_per_m2": 1.09, "asymmetry": 0.8, "isotope": "33S", "quadrupole_coupling_size_MHz": 1.83, "highest_NQR_line_MHz": 1.01}, "S2": {"Vzz_1e21_V_per_m2": -0.33, "asymmetry": 0.26, "isotope": "33S", "quadrupole_coupling_size_MHz": 0.554, "highest_NQR_line_MHz": 0.28}}}, "ground_state": {"method": "r²SCAN", "program": "dft", "energy_above_hull_meV_per_atom": 22, "magnetic_order": "antiferromagnetic", "kind_of_order_is_decided_in_this_method": false}, "notes_on_the_results": {"notes": ["At S1 and S2, a coarser mesh of k-points may change the gradient by up to a quarter, or by 0.04 × 10²¹ V/m² where it is small.", "The remaining notes are on the crystal's structure and ground state.", "The magnetic order is undecided, since the lowest states are too close to rank with confidence. Only some starts reach its moments, and DFT often gives such a metal moments that the real one lacks, so this one's may not be real."]}, "run_times": {"this_property": ["r²SCAN single point with electric field gradients, 2 runs (20 atoms, spin-polarised): 95 s (288 k-points) and 1.7 min (605 k-points) on 16 vCPUs (AMD EPYC)."]}}